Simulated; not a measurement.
{"formula": "Ge4SeS3", "space_group": "P-1", "property": "surface energy and band edges", "of": {"face": "(0 0 1)", "termination": "2 Ge, with SeS at 0.26 Å beneath it as cut"}, "method": {"name": "r²SCAN+rVV10 on a slab, with HSE06 for the band edges that are marked so", "program": "dft", "known_error": "In our tests on ten faces, ionisation energies were on average 0.4 eV off in HSE06 and 0.8 in r²SCAN, and up to 1.1 and 1.7 too low (MgO), and seven faces' affinities 0.3 and 0.4 eV off on average, and up to 0.9 and 1.2; the surface energy is untested."}, "notes": ["Layers, chains or molecules can stay where the learned potential left them, with forces under the limit, so the outer atoms' moves are unsure.", "The cut breaks no bond between nearest neighbours.", "The slab is bare and stoichiometric. A learned potential (PET-OMat) chose its cut and starting positions, from which r²SCAN+rVV10 relaxed it, with its middle held. A reconstruction may have been missed.", "The remaining notes are on the crystal's structure and ground state.", "The gap in r²SCAN+rVV10 is typically 20 to 30% too narrow, by our tests."], "caution": "Some of these results are doubtful; see the notes after them.", "values": {"surface_energy_J_per_m2": 0.25, "cleavage_energy_meV_per_A2": 31.4, "ionisation_energy_eV": 4.93, "electron_affinity_eV": 3.69, "ionisation_energy_hse06_eV": 5.07, "electron_affinity_hse06_eV": 3.44, "gap_at_face_eV": 1.24, "tensile_surface_stress_averaged_over_directions_N_per_m": 0.0, "outer_atoms_move_out_from_slab_middle_A": {"Ge": -0.05}}, "structure": {"cell": {"a": 5.772, "b": 5.772, "c": 11.264, "alpha": 101.97, "beta": 101.65, "gamma": 101.43}, "sites": [["Ge", "2i", 0.114, 0.2517, 0.117], ["Ge", "2i", 0.2436, 0.624, 0.6295], ["Ge", "2i", 0.2426, 0.8628, 0.3712], ["Ge", "2i", 0.3783, 0.2492, 0.8776], ["Se", "2i", 0.2989, 0.2984, 0.3498], ["S", "2i", 0.194, 0.2135, 0.6569], ["S", "2i", 0.2077, 0.6945, 0.1495], ["S", "2i", 0.2967, 0.8087, 0.8512]], "relaxed_in": "r²SCAN+rVV10", "starting_structure": "an ordered model of a disordered alloy, made by putting other elements into a structure from the Materials Project or the Crystallography Open Database and relaxing it with the learned potential PET-OMat", "slab": {"atoms": 32, "thickness_A": 21.3, "surface_cell": {"a": 5.77, "b": 5.77, "gamma": 78.6}}}, "ground_state": {"method": "r²SCAN+rVV10", "program": "dft", "energy_above_hull_meV_per_atom": 27, "magnetic_order": "none"}, "notes_on_the_results": {"notes": ["The final run, on a finer mesh than the relaxation's, leaves forces of up to 0.16 eV/Å, so the moves are rough.", "Another cut of this face gives 0.26 J/m²."]}, "run_times": {"this_property": ["The learned potential PET-OMat, first guess at the structure, which DFT may not use (16 atoms): 9 s on 4 vCPUs (Intel Xeon).", "The learned potential PET-OMat, screening and relaxations of candidate slabs, 3 runs (at most 128 atoms): from 88 s (1 face) to 6.4 min (17 faces) on 16 vCPUs (AMD EPYC), summing to 9.7 min.", "r²SCAN+rVV10 relaxation in a fixed cell, 8 runs (cell with vacuum): from 7 s (16 atoms, 9 k-points, 5 steps) to 1.7 min (80 atoms, 6 k-points, 9 steps) on 16 vCPUs (AMD EPYC), summing to 5.2 min.", "r²SCAN+rVV10 single point, 4 runs (16 atoms, cell with vacuum): from 8 s (9 k-points) to 14 s (16 k-points) on 4 vCPUs (AMD EPYC), summing to 45 s.", "r²SCAN+rVV10 single point, 11 runs: from 8 s (16 atoms, 48 k-points) to 39 s (80 atoms, 6 k-points, cell with vacuum) on 16 vCPUs (AMD EPYC), summing to 3.1 min.", "r²SCAN+rVV10 single point with band energies, 5 runs: from 8 s (16 atoms, 60 k-points, bands at 1 k-point) to 92 s (80 atoms, 6 k-points, bands at 17 k-points, cell with vacuum) on 16 vCPUs (AMD EPYC), summing to 4.2 min.", "r²SCAN+rVV10 single point with band energies (16 atoms, 24 k-points, bands at 1 k-point): 14 s on 4 vCPUs (AMD EPYC).", "HSE06 single point with band energies (16 atoms, 60 k-points, bands at 4 k-points): 58 s on 32 vCPUs (AMD EPYC).", "HSE06 single point, 4 runs (cell with vacuum): from 2.1 min (16 atoms, 9 k-points) to 24 min (48 atoms, 2 k-points) on 16 vCPUs (AMD EPYC), summing to 52 min.", "Together these used 20 vCPU-hours.", "These runs were for 4 cuts of its faces together."]}}